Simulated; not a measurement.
{"formula": "Hg2Ta2F11", "space_group": "C2/c", "property": "orbital make-up of the electronic states", "method": {"name": "r²SCAN, with Löwdin's projections of the states", "program": "our DFT code", "known_error": "In our tests on 61 crystals, our DFT code and VASP agreed within 0.05 eV on a centre and 1 point on a share nine times in ten, but another choice of orbitals often changes a share by 10 to 60% of itself, and typically moves a centre by 0.1 eV, or by 0.3 for an early metal's d and 0.7 for a metal's p."}, "notes": ["Our DFT code projects the states on free atoms' orbitals, made orthogonal by Löwdin's method, and our own script averages over energy, so counts and shares are approximate.", "A shell's centre is the mean energy of the middle 80% of its filled states, over all its element's atoms, and its marks are the means around their 10% and 90% points. Its count includes its share of the bonds, so a formally empty shell has one too.", "What a shell has below the lowest energy that is counted, as in the 2s bands of N, O and F, is left out, so its count can be short.", "Energies are from the valence-band top, and states are counted down to −12 eV, or −17 for Hg 5d. A shell may have gaps between its marks, so its centre is a mean and needn't be a level. Weight in a distant band can pull a mark far out, and the centre too.", "The shares of the highest filled and the lowest empty state are means over any states that are degenerate with them. Those within 0.3 eV can differ, since a flatter band nearby can outweigh that state.", "These states are calculated without spin–orbit coupling, which would split Hg 5d and Ta 5d.", "The remaining notes are on the crystal's structure and ground state.", "The gap of a halide in r²SCAN is typically 25 to 35% too narrow, by our tests."], "caution": "Some of these results are doubtful; see the notes after them.", "structure": {"cell": {"a": 22.909, "b": 7.509, "c": 14.529, "beta": 126.08}, "sites": [["Hg", "8f", 0.0681, 0.2331, 0.2889], ["Hg", "8f", 0.2082, 0.2403, 0.3758], ["Ta", "8f", 0.1044, 0.3074, 0.6312], ["Ta", "8f", 0.1519, 0.268, 0.0214], ["F", "8f", 0.0263, 0.2271, 0.4872], ["F", "8f", 0.045, 0.4489, 0.651], ["F", "8f", 0.0629, 0.1498, 0.9256], ["F", "8f", 0.0988, 0.4714, 0.0393], ["F", "8f", 0.1079, 0.1154, 0.7139], ["F", "8f", 0.1307, 0.408, 0.897], ["F", "8f", 0.1615, 0.1737, 0.1504], ["F", "8f", 0.1676, 0.2166, 0.5959], ["F", "8f", 0.1864, 0.4278, 0.754], ["F", "8f", 0.2034, 0.0944, 0.0063], ["F", "8f", 0.2348, 0.4119, 0.12]], "relaxed_in": "r²SCAN", "starting_structure": "a calculated one from the Materials Project"}, "values": {"filled_shells": {"Hg 5d": {"electrons_per_atom": 10.0, "centre_eV": -5.69, "lower_mark_eV": -6.9, "upper_mark_eV": -4.7}, "Ta 5d": {"electrons_per_atom": 2.0, "centre_eV": -6.59, "lower_mark_eV": -7.6, "upper_mark_eV": -5.6}, "F 2p": {"electrons_per_atom": 5.5, "centre_eV": -5.2, "lower_mark_eV": -7.0, "upper_mark_eV": -4.1}}, "shares_within_0.3_eV_of_the_valence_band_top_percent": {"F 2p": 5, "Hg 5d": 1, "Ta 5d": 1, "the rest": 93}, "shares_within_0.3_eV_of_the_conduction_band_bottom_percent": {"Hg 5d": 5, "F 2p": 2, "Ta 5d": 1, "the rest": 91}, "shares_of_the_highest_filled_state_percent": {"F 2p": 5, "Hg 5d": 1, "Ta 5d": 1, "the rest": 93}, "shares_of_the_lowest_empty_state_percent": {"Hg 5d": 5, "F 2p": 2, "Ta 5d": 1, "the rest": 92}}, "ground_state": {"method": "r²SCAN", "program": "our DFT code", "energy_above_hull_meV_per_atom": 0, "magnetic_order": "none"}, "notes_on_the_results": {"notes": ["The rest of the states lies in shells that aren't named, such as most elements' outer s, or in no orbital, as between the atoms. At the valence-band top and conduction-band bottom it is so large that the named shells are a poor description. Most metals' empty p shells aren't projected on, so their neighbours' counts and shares take in part of that weight."]}, "run_times": {"this_property": ["Our DFT code, r²SCAN single point with density of states (60 atoms, 4×4×4 k-mesh, 9×9×9 k-mesh for the density of states): 13 min on 16 vCPUs (Intel Xeon)."]}}